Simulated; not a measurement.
{"compound": "Fe(C9H11O)(C5H5)", "formula": "C14H16FeO", "g_per_mol": 256.1, "ligands_with_charges_guessed_from_their_bond_lengths": {"C9H11O": "CCCC([O-])=C1C=CC=C1, bound by 5 C", "C5H5": "c1cc[cH-]c1, bound by 5 C"}, "crystal": "The start is a measured structure (at 200 K, Hosten and Betz, 2021, doi:10.1515/ncrs-2020-0505; COD 8104920). As it's used here, it's in P2_12_12_1 and is made of molecules, with 4 C14H16FeO in a primitive cell.", "method": "Plane-wave PAW DFT in VASP 6.6.1, at 520 eV, without spin–orbit coupling. rev-vdW-DF2 relaxed the crystal, with its cell and in its starting symmetry unless a mode at Γ proved clearly unstable, and the free molecule. r²SCAN-D4, r²SCAN+rVV10 and, in all but the dearest crystals, PBE0-D4 are single points on those structures. The compound is taken to stay this crystal and to evaporate whole: melting, other crystal forms, the loss of a ligand and decomposition weren't calculated, so a value doesn't show that it can be sublimed. Each molecule is in a cube that keeps it over 9 Å from its images, with a dipole correction. The crystal's k-mesh is 3×2×1 for its energies, in a primitive cell of 5.6×9.9×20.3 Å, and repeats over at least 10.5 Å for its relaxation. PBE0's exact exchange is cut off at 7 Å in both phases. No larger or smaller molecule was tried in the vapour. Every method shares rev-vdW-DF2's harmonic vibrations. The crystal has no thermal expansion or disorder, which overstates the entropy of sublimation and the pressure. The gas is ideal, with one conformer and any mirror image. Above its melting point the real pressure is the liquid's, which is lower. The vibrations come from finite differences, of 0.007 Å in the gas and 0.007 Å in the crystal, in a cell of 256 atoms at one k-point, with Phonopy and no dipole–dipole correction. Imaginary modes count as real, and none as under 8 cm⁻¹. By our own approximation, each group that can turn has a weak further spring, so that its entropy tends to a free rotor's and doesn't grow without limit.", "known_errors": ["In a check against measurements, rev-vdW-DF2 met our marks for enthalpies and temperatures, but missed our mark for changes between like compounds. They're mostly halides, carbonyls, cyclopentadienyls and β-diketonates, with no amide or alkoxide. Some vibrations, single points and gases' shapes were redone after its first scores.", "On 69 measured crystals the enthalpy's mean error was 13% in rev-vdW-DF2, 13% in r²SCAN-D4, 19% in r²SCAN+rVV10 and 11% in PBE0-D4, with biases of +8%, +3%, +17% and +3%. Part of that is the measurements', as two of one compound differ by 13% on average, in the 39 that have several. In rev-vdW-DF2 the change between 92 like pairs was off by 14 kJ/mol (81% of its mean size), with the right sign in 40 of the 53 changes of 10 kJ/mol or more.", "On 29, the kelvins at which a measured pressure is reached were off by 8%, 12%, 8% and 12%, in that order of methods, and the pressures by a mean 1.0, 1.6, 1.0 and 1.7 powers of ten. For the 16 metal-organics, hypothetical packings included, log10 of the calculated pressure over the measured one averaged +1.2, +1.9, +0.1 and +2.4, and 9 M(acac)3's entropies of sublimation were 12 to 20% too high, which r²SCAN+rVV10's high enthalpies offset.", "Hypothetical packings were off by 24% in 25 enthalpies and 15% in 6 temperatures, in rev-vdW-DF2. The worst temperature, ZrBr4's, was off by -44%.", "A second DFT program, our DFT code, repeated 44 early crystals' static energies on the same structures. It differed by a mean 1.5% in r²SCAN+rVV10, but was always lower in rev-vdW-DF2: by 4 to 7% for compounds with carbon, and by up to 18% for halides.", "In small crystals, 680 eV (six tested) or finer grids (five) moved the static energies by 0.6% at most. Another 3 Å on the least vacuum and the mesh's least repeat (eleven) moved them by up to 0.3%, or 2% in SbI3. A larger cell for the vibrations moved six crystals' entropies by up to 1.6%, and their lowest optical modes by up to 7%, but in 39 whose first cell had forces of over 0.04 eV/Å it moved the entropy by up to 6%, and in 17 of those a low mode by 10 to 58%. ", "For a random 30 early molecules of over 35 atoms, a longer search of the gas's shapes, from another seed, gained at most 0.6 kJ/mol (0.3% of the static energy). "], "spin": {"net_unpaired_electrons": "0", "about": "No other spin of the crystal's own molecule was calculated."}, "sublimation": [{"change": "Fe(C9H11O)(C5H5), crystal → Fe(C9H11O)(C5H5), gas", "static_energy_kJ_per_mol": {"rev-vdW-DF2": 114.5, "r²SCAN-D4": 104.2, "r²SCAN+rVV10": 120.3, "PBE0-D4": 100.2, "range": "20.1 kJ/mol, 18% of their mean size"}, "enthalpy_at_298_K_kJ_per_mol": {"rev-vdW-DF2": 109.3, "r²SCAN-D4": 99.0, "r²SCAN+rVV10": 115.1, "PBE0-D4": 95.0, "range": "20.1 kJ/mol, 19% of their mean size"}, "entropy_at_298_K_and_1_bar_J_per_mol_K": 223, "zero_point_change_kJ_per_mol": -3.4}], "vapour_pressure_over_the_crystal": {"°C": [25, 75, 125, 175], "log10_Pa": {"r²SCAN-D4": [-0.7, 1.8, 3.6, 5.1], "r²SCAN+rVV10": [-3.5, -0.6, 1.5, 3.2], "PBE0-D4": [0.0, 2.4, 4.2, 5.5]}, "K_at_which_it_is_133_Pa_(1_Torr)": {"rev-vdW-DF2": 394, "r²SCAN-D4": 356, "r²SCAN+rVV10": 415, "PBE0-D4": 342, "range": "73 K, 19% of their mean size"}}, "parts_of_the_first_static_energy_kJ_per_mol": {"parting_the_rigid_molecules_in_rev-vdW-DF2": 120.2, "their_relaxing_in_the_gas_in_rev-vdW-DF2": -5.7, "the_D4_term_of_r²SCAN-D4": 61.2, "the_D4_term_of_PBE0-D4": 101.4}, "in_rev-vdW-DF2": {"mean_bonds_Å": {"measured": {"Fe–C": 2.042}, "relaxed_crystal": {"Fe–C": 2.036}, "gas": {"Fe–C": 2.035}}, "crystal": {"density_g_per_cm3": 1.511, "short_contacts_between_molecules_Å": {"C···H": 2.64, "O···H": 2.44, "H···H": 2.23, "Fe···C": 4.17}, "lowest_optical_modes_at_Γ_cm-1": "26 28 32 33 40 41 48 48 56 58 59 59", "space_group": "P2_12_12_1", "hall_symbol": "P 2ac 2ab", "cell_Å_and_degrees": [5.644, 9.851, 20.252, 90.0, 90.0, 90.0], "fractional_sites": "Fe 0.4159 0.6328 0.3395; O 0.0000 0.4867 0.4658; C 0.2014 0.5365 0.4699; C 0.5044 0.3266 0.6089; C 0.3884 0.4817 0.5163; C 0.3161 0.3581 0.5569; C 0.3033 0.4887 0.2740; C 0.4377 0.5923 0.2411; C 0.4512 0.4291 0.3236; C 0.6688 0.5963 0.2706; C 0.6772 0.4953 0.3218; C 0.2635 0.8204 0.3480; C 0.4951 0.8202 0.3771; C 0.1239 0.7194 0.3804; C 0.5013 0.7184 0.4273; C 0.2699 0.6554 0.4300; H 0.6784 0.3102 0.5854; H 0.4605 0.2349 0.6375; H 0.5253 0.4120 0.6437; H 0.4403 0.5665 0.5494; H 0.5517 0.4607 0.4877; H 0.2920 0.2693 0.5244; H 0.1423 0.3774 0.5803; H 0.1194 0.4622 0.2641; H 0.3740 0.6586 0.2020; H 0.3979 0.3508 0.3586; H 0.8106 0.6664 0.2574; H 0.8226 0.4773 0.3561; H 0.2086 0.8841 0.3068; H 0.6424 0.8841 0.3616; H 0.9411 0.6929 0.3697; H 0.6544 0.6898 0.4570"}, "gas": {"Fe(C9H11O)(C5H5)": {"search": "The learned potential OrbMol-v2 relaxed 40 shaken starts, with any groups turned, and no other isomer tried. DFT relaxed the shape that it has in the crystal's start, and the potential's lowest. The second ended lower, by 2.2 kJ/mol. One ring was then turned halfway to its next atom and it was relaxed again, which gained under 0.3 kJ/mol, if anything.", "ligand_atoms_at_bonding_distance": "Fe has 10 C", "dipole_D": 3.34, "symmetry_within_0.3_Å": {"symmetry_number": 1, "is_chiral": true}, "lowest_modes_cm-1": "36 48 56 78 127 148 166 185 219 287 297 323", "structure_Å": "Fe -0.461 0.792 -0.612; O -0.468 -2.341 1.507; C 0.104 -1.252 1.604; C 2.614 -3.041 0.818; C 1.532 -1.143 2.125; C 2.268 -2.479 2.198; C -0.540 -0.369 -2.284; C -0.824 1.000 -2.601; C 0.766 -0.425 -1.700; C 0.307 1.789 -2.210; C 1.290 0.908 -1.651; C -2.166 1.427 0.320; C -1.043 2.221 0.726; C -1.889 0.063 0.635; C -0.062 1.350 1.293; C -0.585 0.002 1.247; H 1.700 -3.242 0.239; H 3.172 -3.986 0.901; H 3.240 -2.334 0.248; H 1.466 -0.677 3.127; H 2.088 -0.421 1.499; H 1.640 -3.201 2.743; H 3.191 -2.343 2.786; H -1.209 -1.214 -2.431; H -1.746 1.377 -3.037; H 1.255 -1.320 -1.322; H 0.394 2.870 -2.298; H 2.255 1.202 -1.244; H -3.060 1.800 -0.175; H -0.942 3.297 0.598; H -2.519 -0.801 0.440; H 0.908 1.653 1.682"}}}, "run_times": ["r²SCAN single point on a molecule, to choose its spin, in VASP (32 atoms): 62 s on 16 vCPUs (AMD EPYC).", "rev-vdW-DF2 relaxation of a crystal and its cell in VASP (128 atoms): 1,149 s on 16 vCPUs (AMD EPYC).", "rev-vdW-DF2 force constants of a crystal by finite differences in VASP, 7 runs (256 atoms): 5,488 to 7,814 s each on 32 vCPUs (AMD EPYC, Intel Xeon).", "phonons and free energies from the force constants, in Phonopy (128 atoms): 4 s on 4 vCPUs (Intel Xeon).", "single points on a crystal, up to r²SCAN+rVV10, in VASP (128 atoms): 771 s on 16 vCPUs (AMD EPYC).", "single points on a crystal, up to PBE0, in VASP (128 atoms): 3,073 s on 32 vCPUs (Intel Xeon).", "rev-vdW-DF2 single point on a molecule in its crystal's shape, in VASP (32 atoms): 119 s on 16 vCPUs (AMD EPYC).", "a search of a molecule's shapes, with the learned potential OrbMol-v2 (32 atoms): 110 s on 8 vCPUs (Intel Xeon).", "rev-vdW-DF2 relaxation of a molecule in VASP, 3 runs (32 atoms): 1,018 to 1,094 s each on 16 vCPUs (AMD EPYC, Intel Xeon).", "rev-vdW-DF2 force constants of a molecule by finite differences in VASP, 4 runs (32 atoms): 1,863 to 2,080 s each on 16 vCPUs (AMD EPYC, Intel Xeon).", "single points on a molecule, up to r²SCAN+rVV10, in VASP (32 atoms): 590 s on 16 vCPUs (AMD EPYC).", "single points on a molecule, up to PBE0, in VASP (32 atoms): 394 s on 16 vCPUs (AMD EPYC)."]}